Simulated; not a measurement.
{"formula": "Li3TbDy2Se6", "space_group": "C2/m", "property": "band gap", "method": {"name": "HSE06, without phonons or spin–orbit coupling", "program": "our DFT code", "known_error": "In our tests on six semiconductors with 4f electrons in the core, HSE06's gap was narrower than the measured one, mostly an edge of absorption, by 0.35 eV on average and by up to 0.6."}, "notes": ["HSE06's band edges were sought on its k-mesh, at points where the ground state's bands lie at or near their edges, and where its own levels pointed to a narrower gap. So a place that symmetry doesn't fix is usually taken from those bands, and is only rough.", "Real 4f levels can lie within the gap, and absorb light below it.", "Coordinates of k are in the reciprocal axes of the conventional cell.", "The remaining notes are on the crystal's structure and ground state.", "Tb and Dy are calculated as trivalent, with their 4f electrons held in the core, so those moments and levels are left out. Their PAW files are pslibrary's, regenerated with an added f projector that was set by agreement with VASP."], "structure": {"cell": {"a": 7.034, "b": 12.183, "c": 6.9, "beta": 109.87}, "sites": [["Li", "2a", 0, 0, 0], ["Li", "4g", 0, 0.333, 0], ["Tb", "2d", 0, 0.5, 0.5], ["Dy", "4h", 0, 0.1666, 0.5], ["Se", "4i", 0.2494, 0, 0.7517], ["Se", "8j", 0.2489, 0.1673, 0.2485]], "relaxed_in": "r²SCAN", "starting_structure": "a calculated one from the Alexandria database"}, "values": {"band_gap_eV": 2.33, "gap_type": "indirect", "valence_top_at": "near k = (0.09, 0, −0.03)", "conduction_bottom_at": "zone-boundary point k = (0, 1, 0)", "least_direct_gap_eV": 2.93, "least_direct_gap_at": "near k = (0.01, 0.75, 0)"}, "ground_state": {"method": "r²SCAN", "program": "our DFT code", "energy_above_hull_meV_per_atom": 0, "band_gap_eV": 1.94, "magnetic_order_without_4f_moments": "none"}, "run_times": {"this_property": ["Our DFT code, HSE06 single point with band energies (12 atoms, 36 k-points, bands at 3 k-points): 2.1 min on 16 vCPUs (Intel Xeon)."]}}